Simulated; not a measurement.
{"formula": "BiTa3O9", "space_group": "P2_1/m", "property": "Bader charges", "method": {"name": "r²SCAN, with Bader's analysis of the density", "program": "our DFT code", "known_error": "In our tests on over 100 crystals, our DFT code's and VASP's mean charges of an element differed by 0.01 e in the median, and by about 0.3 e at most, in perchlorates, where our DFT code's match a calculation with all the electrons."}, "notes": ["Sites are numbered by element in the order of the structure's list, and are given only where an element's atoms differ by 0.05 e or more.", "A Bader charge is not an oxidation state: in a salt it's usually smaller, and in an alloy it also counts how the atoms share the space.", "Our own script averages the atoms' charges, and gives any maximum of the density on a bond between two like atoms of a non-metal or metalloid to those atoms.", "The values leave out spin–orbit coupling.", "The remaining notes are on the crystal's structure and ground state.", "With spin–orbit coupling a gap in r²SCAN is usually too narrow, so it needn't be nearer the real one than the gap without."], "values": {"mean_charges_e": {"Bi": 2.08, "Ta": 3.05, "O": -1.25}, "charges_of_unlike_sites_e": {"Ta1": 3.09, "Ta2": 3.02, "O1": -1.21, "O2": -1.26, "O3": -1.27, "O4": -1.25, "O5": -1.31, "O6": -1.18}, "mean_basin_volumes_Å3": {"Bi": 16.9, "Ta": 9.1, "O": 13.7}}, "structure": {"cell": {"a": 5.393, "b": 7.545, "c": 8.251, "beta": 92.55}, "sites": [["Bi", "2e", 0.0413, 0.25, 0.4382], ["Ta", "2a", 0, 0, 0], ["Ta", "4f", 0.4729, 0.0062, 0.6995], ["O", "2e", 0.0871, 0.25, 0.984], ["O", "2e", 0.3517, 0.25, 0.66], ["O", "2e", 0.4349, 0.25, 0.3122], ["O", "4f", 0.1574, 0.5562, 0.7891], ["O", "4f", 0.2663, 0.5369, 0.4681], ["O", "4f", 0.3176, 0.55, 0.1228]], "relaxed_in": "r²SCAN", "starting_structure": "a calculated one from the Alexandria database"}, "ground_state": {"method": "r²SCAN", "program": "our DFT code", "energy_above_hull_meV_per_atom": 11, "magnetic_order": "none"}, "notes_on_the_results": {"notes": ["The remaining notes are on the crystal's structure and ground state.", "Without spin–orbit coupling, a wide gap in r²SCAN of an oxide of Bi is typically within about 10% of the measured edge of absorption."]}, "run_times": {"this_property": ["Our DFT code, r²SCAN single point with Bader charges (26 atoms, 112 k-points): 15 s on 16 vCPUs (AMD EPYC)."]}}